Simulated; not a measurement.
{"formula": "Y3WO7", "space_group": "Cmcm", "property": "magnetic ground state among collinear orders", "method": {"name": "r²SCAN+U (U = 3 eV on W)", "program": "dft", "known_error": "On oxides and halides with a U in our tests, it told rightly whether a magnet has a net moment or is an antiferromagnet in 158 of 184, missed measured ordered moments by 0.3 μB on average, and gave an order to 10 of 11 that really have none."}, "notes": ["The moments are spins alone, and a site's is that within a sphere whose radius is about 0.4 of its atom's shortest bond. That holds only a third to three quarters of a 4d or 5d ion's spin.", "The values with spin–orbit coupling rest on a further run, with no atom moved and the spins started along c. All the others leave it out.", "The gap in r²SCAN+U may be too narrow, but a U on Mo or W can also open a gap in a crystal that is really a metal.", "The magnetic orders were compared without spin–orbit coupling, which is strong on W, and can change which is lowest.", "A U can give moments to a compound with one d electron that really has none, as it does the metal SrVO₃, and VO₂, whose ions really pair."], "caution": "Some of these results are doubtful; see the notes after them.", "structure": {"cell": {"a": 7.408, "b": 10.46, "c": 7.417}, "sites": [["Y", "4a", 0, 0, 0], ["Y", "8g", 0.2332, 0.2659, 0.25], ["W", "4b", 0, 0.5, 0], ["O", "4c", 0, 0.136, 0.25], ["O", "4c", 0, 0.4264, 0.25], ["O", "4c", 0, 0.8688, 0.25], ["O", "16h", 0.198, 0.3773, 0.5286]], "relaxed_in": "r²SCAN+U (U = 3 eV on W)", "starting_structure": "a calculated one from the Alexandria database"}, "values": {"magnetic_order": "ferromagnetic", "kind_of_order_is_decided_in_this_method": false, "net_moment_μB_per_formula_unit": 1.0, "magnetisation_T": 0.081, "site_moments_μB": {"W": 0.45}, "with_spin_orbit": {"sizes_of_spin_moments_μB": {"W": 0.43}, "net_spin_moment_μB_per_formula_unit": 0.97}, "without_it_on_the_same_k_points": {"sizes_of_spin_moments_μB": {"W": 0.45}, "net_spin_moment_μB_per_formula_unit": 1.0}, "list_of_orders": [{"order": "parallel spins", "energy_meV_per_magnetic_atom": 0}, {"order": "spins opposed in none of the W–W pairs at 3.71 Å and half at 6.41 Å", "energy_meV_per_magnetic_atom": 0.1}, {"order": "spins opposed in none of the W–W pairs at 3.71 Å and all at 6.41 Å", "energy_meV_per_magnetic_atom": 0.2}, {"order": "spins opposed in half of the W–W pairs at 3.71 Å and none at 6.41 Å", "energy_meV_per_magnetic_atom": 3.0}, {"order": "spins opposed in all of the W–W pairs at 3.71 Å and all at 6.41 Å", "energy_meV_per_magnetic_atom": 6.7}]}, "ground_state": {"method": "r²SCAN+U", "program": "dft", "energy_above_hull_meV_per_atom": 15}, "notes_on_the_results": {"notes": ["By their coarse meshes of k-points, the list's energies can be several meV off.", "The crystal's relaxation began in space group C222_1 with 22 atoms in the primitive cell, and ended within 0.03 Å of the higher symmetry of space group Cmcm.", "The lowest calculated mixture of competing phases rests on the fitted energy of W, with which that metal's compounds are usually off by 0.1 eV for each of its atoms, and seldom by over 0.3. Alloys and other metal-rich compounds of W are left out in r²SCAN+U, and one of them might lower the mixture.", "The magnetic order is undecided, since the lowest states are too close to rank with confidence. One of them has opposed spins and no net moment, and the values are for another.", "This is the lowest state found from ten collinear starts. The list's distances and energies, per W, are from rougher runs with fewer k-points, on the structure relaxed from parallel spins. With the two compared states relaxed and with the full k-points, the best other state lies 0.1 meV per W higher. The gap depends on the order: in r²SCAN+U and on the same k-points, another state, with opposed spins and no net moment, has a gap that is 0.16 eV wider. In the rougher runs, an opposed order at +0.2 meV per W has a gap in r²SCAN+U that is 0.23 eV wider than parallel spins'. The list leaves out further states, from +3.1 up.", "The electrons with a U may settle in several states, and this is the lowest that a search found in this cell."]}}